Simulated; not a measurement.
{"formula": "Ca5BC4Cl3", "space_group": "Cmcm", "property": "relaxed structure and formation energy", "method": {"name": "r²SCAN", "program": "dft", "known_error": "On compounds other than oxides and halides in our tests, it missed measured formation enthalpies by 0.06 eV per atom and volumes by 1.6% on average. Its competing phases and elements may have used any of our builds. Put on one zero, their energies agreed within 0.13 meV per atom in nine of ten, but about one magnetic run in fifty ended in another state."}, "notes": ["A learned potential took the relaxation's first steps, and DFT finished it. No distortion of lower symmetry was looked for, except any that an order of spins or orbitals brings, so the crystal may be unstable against one.", "The hull is built from a list of measured and predicted phases of these elements, in the same method. Most of those were relaxed by a learned potential and then loosely by DFT, which in a few left the potential's cell as it was.", "A label such as Ca1 counts that element's sites, in the structure's order.", "The relaxed crystal is itself among the listed phases, one from the Materials Project."], "structure": {"cell": {"a": 3.855, "b": 13.923, "c": 18.658}, "sites": [["Ca", "4c", 0, 0.1575, 0.25], ["Ca", "8f", 0, 0.0532, 0.6406], ["Ca", "8f", 0, 0.3602, 0.5639], ["B", "4c", 0, 0.5358, 0.25], ["C", "8f", 0, 0.0409, 0.0135], ["C", "8f", 0, 0.448, 0.6736], ["Cl", "4c", 0, 0.8085, 0.25], ["Cl", "8f", 0, 0.2886, 0.0855]], "relaxed_in": "r²SCAN", "before_relaxation": {"source": "a calculated one from the Materials Project", "space_group": "Cmcm", "cell": {"a": 3.886, "b": 14.059, "c": 18.689}, "sites": [["Ca", "4c", 0, 0.156, 0.25], ["Ca", "8f", 0, 0.0548, 0.6411], ["Ca", "8f", 0, 0.3629, 0.5626], ["B", "4c", 0, 0.5344, 0.25], ["C", "8f", 0, 0.0418, 0.0117], ["C", "8f", 0, 0.4504, 0.6732], ["Cl", "4c", 0, 0.8062, 0.25], ["Cl", "8f", 0, 0.2842, 0.0854]]}}, "values": {"formation_energy_eV_per_atom": -1.161, "energy_above_hull_meV_per_atom": 22, "cohesive_energy_eV_per_atom": 5.08, "band_gap_eV": 0.93, "gap_is_direct": false, "least_direct_gap_eV": 1.24, "density_g_per_cm3": 2.42, "volume_Å3_per_atom": 19.26, "magnetic_order": "none", "dimensions_of_bonding": 3, "is_polar": false, "nearest_neighbours_Å": {"C–C": 1.25, "B–C": 1.44, "Ca–C": 2.38, "Ca–B": 2.57, "Ca–Cl": 2.81}, "neighbours": {"Ca1": "2 B at 2.57 Å, 4 C at 2.81 Å, 4 Cl (2 at 2.85 and 2 at 3.57 Å) and 2 Ca at 3.57 Å", "Ca2": "4 C (2 at 2.50, 1 at 2.71 and 1 at 2.88 Å), 3 Cl (1 at 2.81 and 2 at 3.10 Å) and 2 B at 3.07 Å", "Ca3": "3 C (1 at 2.38 and 2 at 2.55 Å) and 3 Cl (2 at 2.86 and 1 at 2.96 Å) [CaC₃Cl₃ octahedron, angles 80 to 104°]", "B": "2 C at 1.44 Å (162° apart) and 2 Ca at 2.57 Å", "C1": "1 C at 1.25 Å and 4 Ca (2 at 2.55, 1 at 2.71 and 1 at 2.88 Å)", "C2": "1 B at 1.44 Å and 5 Ca (1 at 2.38, 2 at 2.50 and 2 at 2.81 Å)", "Cl1": "4 Ca (2 at 2.81 and 2 at 2.85 Å)", "Cl2": "6 Ca (5 at 2.86 to 3.10 and 1 at 3.57 Å)"}, "lowest_mixture_of_other_formulas": [{"formula": "Ca3C3Cl2", "space_group": "Cmcm", "share_of_atoms": 0.554, "formation_energy_eV_per_atom": -1.251, "structure_is_from": "the Materials Project"}, {"formula": "Ca9B2C4Cl8", "space_group": "Cmcm", "share_of_atoms": 0.265, "formation_energy_eV_per_atom": -1.629, "structure_is_from": "the Materials Project"}, {"formula": "CaB2C2", "space_group": "I4/mcm", "share_of_atoms": 0.135, "formation_energy_eV_per_atom": -0.431, "structure_is_from": "the Materials Project"}, {"formula": "Ca", "share_of_atoms": 0.046}], "energy_above_that_mixture_meV_per_atom": 22}, "notes_on_the_results": {"notes": ["Through its 4 C and 4 Cl, Ca1 shares faces with 2 Ca, edges with 10 Ca, and corners with 6 Ca. Through its 4 C and 3 Cl, Ca2 shares edges with 11 Ca, and corners with 5 Ca. Through its 3 C and 3 Cl, Ca3 shares edges with 11 Ca, and corners with 3 Ca (Ca–Cl–Ca 169°). That count leaves out B.", "The formation energy is relative to fcc Ca, α-rhombohedral B, graphite and Cl₂ molecules.", "No other structure of this formula was found to lie lower.", "No moments survive from a start with parallel spins.", "The band gap is indirect, from Γ to the zone-boundary point k = (0.5, 0.5, 0). The least direct gap lies at the zone-boundary point k = (0.5, 0.5, 0). Here k is in the reciprocal axes of the conventional cell.", "At its size, the gap in r²SCAN is typically 20 to 40% too narrow, by our tests, and can be under half the real one."]}, "run_times": {"relaxation_and_ground_state": ["The learned potential PET-MAD, first guess at the structure, which DFT may not use (26 atoms): 11 s on 4 vCPUs (AMD EPYC).", "r²SCAN single point (26 atoms, 24 k-points, spin-polarised): 37 s on 4 vCPUs (Intel Xeon).", "r²SCAN single point (26 atoms, 96 k-points): 17 s on 16 vCPUs (Intel Xeon).", "r²SCAN relaxation (26 atoms, 24 k-points, 5 steps): 14 s on 16 vCPUs (Intel Xeon).", "r²SCAN single point with band energies, 2 runs (26 atoms, 54 k-points): 17 s (bands at 20 k-points) and 29 s (bands at 88 k-points) on 16 vCPUs (Intel Xeon).", "Together these used 24 vCPU-minutes."]}}